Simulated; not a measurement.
{"formula": "LaPdScTe3", "space_group": "P2_1/m", "property": "Seebeck coefficient against doping and temperature", "of": {"carriers": "electrons"}, "method": {"name": "Boltzmann equation at a constant relaxation time, on HSE06's bands with spin–orbit coupling, as our own script fitted them to its levels and r²SCAN's", "program": "The DFT code and BoltzTraP2 26.3.1", "known_error": "In our tests on five undoped semimetals at 300 K, it had the wrong sign in two, and missed the measured coefficients by 8 to 79 μV/K, while it gave another, Fe₂VAl, a false gap of about 1 eV. In later tests with the DFT code on ScAs and WSi₂, whose bands overlap by over 1 eV, it had the right signs, and missed their small coefficients by up to 7 μV/K. Our only test on a doped crystal whose bands overlap by over 0.1 eV in r²SCAN was Cu₃SbSe₄, which is really a semiconductor, and there it missed measured coefficients by up to 370 μV/K."}, "notes": ["BoltzTraP2 interpolated the bands from 440 k-points that symmetry leaves distinct, and misses further points near the edges by about 2 meV.", "Each mass is that of one parabolic band with as many electrons and the same conductivity or Seebeck coefficient. Those are of the electrons alone, and count the undoped crystal's own among them.", "The values without an axis are for grains of all orientations side by side. In so low a symmetry the axes are the conductivity's principal ones, which are found anew at each doping and temperature.", "While one sign of carrier conducts, the coefficient depends on how the relaxation time changes with energy, and not on its length. The second set of values has scattering in proportion to the density of states, which in doped crystals missed measurements by more, nearly always falling short, and sometimes had the wrong sign. Among undoped semimetals it had the measured sign in CoSi, NbP, NbAs, TaAs and ScAs, but on r²SCAN's bands not in Fe₂VAl.", "Doping only moves the Fermi level in the static crystal's bands, which is crude at 10²¹ per cm³. Phonon drag and polarons are left out, and whether the crystal can be so doped or so heated isn't calculated."], "caution": "Some of these results are doubtful; see the notes after them.", "values": {"net_doping_per_cm3": [1e+18, 1e+19, 1e+20, 1e+21], "seebeck_coefficient_microvolt_per_K": {"300 K": [-8, -17, -49, -22], "600 K": [-11, -20, -75, -41], "900 K": [-19, -26, -80, -57]}, "seebeck_coefficient_with_scattering_by_density_of_states_microvolt_per_K": {"300 K": [-1, -10, -19, -9], "600 K": [-3, -7, -28, -15], "900 K": [-8, -10, -25, -20]}, "seebeck_coefficient_by_axis_microvolt_per_K": {"best conducting": {"300 K": [22, 12, -51, -25], "600 K": [25, 15, -91, -47], "900 K": [16, 8, -63, -65]}, "second": {"300 K": [-67, -70, -51, -18], "600 K": [-80, -86, -67, -34], "900 K": [-85, -90, -110, -48]}, "third": {"300 K": [25, 20, -25, -31], "600 K": [36, 31, -21, -50], "900 K": [32, 28, -13, -61]}}, "conductivity_over_relaxation_time_1e18_per_ohm_m_s": {"300 K": [4.2, 4.3, 7.7, 45], "600 K": [5.7, 5.8, 8.2, 44], "900 K": [7.7, 7.7, 9.5, 43]}, "conductivity_over_relaxation_time_by_axis_1e18_per_ohm_m_s": {"best conducting": {"300 K": [6.8, 6.6, 12, 69], "600 K": [9.3, 9.1, 12, 68], "900 K": [13, 12, 14, 67]}, "second": {"300 K": [4.3, 4.8, 9.8, 60], "600 K": [6.0, 6.4, 11, 58], "900 K": [8.2, 8.5, 13, 56]}, "third": {"300 K": [1.6, 1.5, 1.7, 6.3], "600 K": [1.9, 1.9, 1.8, 6.4], "900 K": [2.2, 2.2, 2.1, 6.3]}}, "undoped_seebeck_coefficient_microvolt_per_K": {"300 K": -7, "600 K": -9, "900 K": -18}, "undoped_seebeck_coefficient_with_scattering_by_density_of_states_microvolt_per_K": {"300 K": 0, "600 K": -3, "900 K": -8}, "undoped_seebeck_coefficient_by_axis_microvolt_per_K": {"best conducting": {"300 K": 23, "600 K": 26, "900 K": 17}, "second": {"300 K": -66, "600 K": -79, "900 K": -85}, "third": {"300 K": 25, "600 K": 36, "900 K": 32}}, "undoped_conductivity_over_relaxation_time_1e18_per_ohm_m_s": {"300 K": 4.2, "600 K": 5.7, "900 K": 7.7}, "undoped_conductivity_over_relaxation_time_by_axis_1e18_per_ohm_m_s": {"best conducting": {"300 K": 6.8, "600 K": 9.3, "900 K": 13}, "second": {"300 K": 4.3, "600 K": 6.0, "900 K": 8.2}, "third": {"300 K": 1.6, "600 K": 1.9, "900 K": 2.2}}, "undoped_carriers_of_each_sign_per_cm3": {"300 K": 2.3e+19, "600 K": 3.7e+19, "900 K": 5.9e+19}, "fermi_level_above_the_conduction_band_bottom_eV": {"300 K": [0.04, 0.05, 0.15, 0.54], "600 K": [0.04, 0.05, 0.14, 0.53], "900 K": [0.04, 0.05, 0.13, 0.52]}, "conductivity_mass_in_electron_masses": {"300 K": [0.32, 0.32, 0.37, 0.63], "600 K": [0.36, 0.36, 0.41, 0.64], "900 K": [0.41, 0.42, 0.45, 0.66]}, "seebeck_mass_in_electron_masses": {"300 K": [0.43, 0.42, 0.41, 0.74], "600 K": [0.43, 0.43, 0.44, 0.69], "900 K": [0.47, 0.47, 0.49, 0.65]}, "highest_power_factor_over_relaxation_time_1e10_W_per_m_K2_s": {"300 K": 2.5, "600 K": 9.1, "900 K": 17}, "doping_at_that_power_factor_per_cm3": {"300 K": 6e+20, "600 K": 6e+20, "900 K": 5e+20}, "seebeck_coefficient_at_that_power_factor_microvolt_per_K": {"300 K": -28, "600 K": -57, "900 K": -80}, "overlap_of_these_bands_eV": 0.12}, "structure": {"cell": {"a": 7.898, "b": 4.207, "c": 10.084, "beta": 104.04}, "sites": [["La", "2e", 0.2209, 0.25, 0.2963], ["Pd", "2e", 0.0835, 0.25, 0.5949], ["Sc", "2e", 0.6898, 0.25, 0.1757], ["Te", "2e", 0.0723, 0.25, 0.8588], ["Te", "2e", 0.579, 0.25, 0.8651], ["Te", "2e", 0.7138, 0.25, 0.459]], "relaxed_in": "r²SCAN+rVV10", "starting_structure": "a calculated one from the Alexandria database"}, "ground_state": {"method": "r²SCAN+rVV10", "program": "dft", "energy_above_hull_meV_per_atom": 7, "magnetic_order": "none"}, "notes_on_the_results": {"notes": ["The bands are r²SCAN's, corrected by a fit to HSE06's own levels at 48 k-points. Near the edges the fit misses a point that is left out of it by about 18 meV, on average.", "The bands have an overlap of 0.12 eV, against an overlap of 0.18 eV in r²SCAN with spin–orbit coupling. A narrow gap or an overlap can change much with the method, and these results with it. HSE06 was made self-consistent on a thin k-mesh, which can widen a narrow gap by about 0.05 eV. HSE06 places f bands only roughly, so these results would be unreliable if the narrow f bands of La lay near a band edge, which this calculation doesn't tell.", "Within 0.3 eV of their bottom, the conduction bands have minima at the zone-boundary point k = (0, 0, 0.5) (one valley) and at Γ (one valley, 0.29 eV higher). Here k is in the reciprocal axes of the conventional cell. Near the conduction band's bottom the fit misses one of HSE06's own levels by 53 meV, so a valley there may be only the fit's, and the electrons' masses and coefficients may be well off. Valleys with a barrier of under 15 meV between them count as one.", "If the real crystal has a gap, even HSE06 may leave it too narrow or closed, since the structure was relaxed without one, which can move the bonds that set it.", "The undoped crystal's own electrons and holes change the coefficient by 10 μV/K or more up to 10¹⁹ per cm³ at 300 K, up to 10²⁰ at 600 K and up to 10²⁰ at 900 K, and the second set's often at heavier doping and lower temperature too. Those values hang on the overlap, and on giving electrons and holes the same relaxation time.", "The undoped values hang on the overlap, and the coefficient above all on the assumption that electrons and holes have the same relaxation time.", "The highest power factor is sought among the dopings of 10¹⁷ to 10²¹ per cm³ that give the coefficient the carriers' own sign, and leave the Fermi level within 0.5 eV of the overlap. At 300, 600 and 900 K its coefficient is under 100 μV/K in size, so the carriers' own conduction of heat would leave a poor thermoelectric.", "The remaining notes are on the crystal's structure and ground state.", "The ground state's bands, in r²SCAN+rVV10, touch or overlap only slightly, and that functional can close a real gap."]}, "run_times": {"this_property": ["r²SCAN single point (12 atoms, 30 k-points): 16 s on 4 vCPUs (Intel Xeon).", "r²SCAN single point (12 atoms, 280 k-points): 10 s on 16 vCPUs (AMD EPYC).", "r²SCAN single point with band energies, 3 runs (12 atoms, 140 k-points): from 12 s (bands at 20 k-points) to 29 s (bands at 222 k-points) on 16 vCPUs (Intel Xeon), summing to 54 s.", "r²SCAN+SOC single point with band energies, 11 runs (12 atoms, 168 k-points): from 45 s (bands at 69 k-points) to 2.5 min (bands at 70 k-points) on 16 vCPUs, summing to 18 min.", "Gaussian-process model of a hybrid's correction to the bands, 4 runs: 1 to 2 s each on 4 vCPUs (AMD EPYC), summing to 6 s.", "HSE06+SOC single point with band energies, 4 runs (12 atoms, 12 k-points, light settings): from 84 s (bands at 9 k-points) to 2.4 min (bands at 12 k-points) on 32 vCPUs (Intel Xeon), summing to 7.0 min.", "BoltzTraP2, band interpolation and Boltzmann transport (12 atoms, 8 bands, 440 irreducible k-points): 15 s on 4 vCPUs (AMD EPYC).", "BoltzTraP2, band interpolation and search for valleys (12 atoms, 8 bands, 440 irreducible k-points): 11 s on 4 vCPUs (AMD EPYC).", "Together these used 9.0 vCPU-hours."]}}